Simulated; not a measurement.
{"formula": "Na2Pa2O5Cl2", "space_group": "I4/mmm", "property": "band gap", "method": {"name": "HSE06, without phonons or spin–orbit coupling, but for the values that name the coupling", "program": "dft", "known_error": "In our three tests on gaps that end in an empty f level, HSE06 without spin–orbit coupling lay 0 to 1.1 eV above the measured optical gap."}, "notes": ["The change that spin–orbit coupling makes to the gap is from HSE06 made self-consistent with it.", "Coordinates of k are in the reciprocal axes of the conventional cell.", "The remaining notes are on the crystal's structure and ground state.", "Few compounds of Pa have been made, so a missing competing phase is likelier than usual."], "structure": {"cell": {"a": 4.217, "c": 24.296}, "sites": [["Na", "4e", 0, 0, 0.3228], ["Pa", "4e", 0, 0, 0.0872], ["O", "2a", 0, 0, 0], ["O", "8g", 0, 0.5, 0.1019], ["Cl", "4e", 0, 0, 0.2037]], "relaxed_in": "r²SCAN", "starting_structure": "a calculated one from the Alexandria database"}, "values": {"band_gap_eV": 4.66, "gap_type": "indirect", "valence_top_at": "Γ", "conduction_bottom_at": "zone-boundary point k = (0.5, 0.5, 0)", "least_direct_gap_eV": 4.87, "least_direct_gap_at": "Γ", "band_gap_with_spin_orbit_eV": 4.01, "least_direct_gap_with_spin_orbit_eV": 4.21}, "ground_state": {"method": "r²SCAN", "program": "dft", "energy_above_hull_meV_per_atom": 115, "band_gap_eV": 3.11, "band_gap_with_spin_orbit_eV": 2.49, "magnetic_order": "none"}, "run_times": {"this_property": ["HSE06 single point with band energies, 2 runs (11 atoms, 25 k-points): 22 s (bands at 1 k-point) and 39 s (bands at 4 k-points) on 16 vCPUs (Intel Xeon).", "HSE06+SOC single point with band energies (11 atoms, 25 k-points, bands at 1 k-point): 2.0 min on 16 vCPUs (Intel Xeon).", "Together these used 48 vCPU-minutes."]}}